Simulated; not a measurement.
{"formula": "Ti6Rh5Cu", "space_group": "Immm", "property": "Bader charges", "method": {"name": "r²SCAN, with Bader's analysis of the density", "program": "our DFT code", "known_error": "In our tests on over 100 crystals, our DFT code's and VASP's mean charges of an element differed by 0.01 e in the median, and by about 0.3 e at most, in perchlorates, where our DFT code's match a calculation with all the electrons."}, "notes": ["Sites are numbered by element in the order of the structure's list, and are given only where an element's atoms differ by 0.05 e or more.", "A Bader charge is not an oxidation state: in a salt it's usually smaller, and in an alloy it also counts how the atoms share the space.", "Our own script averages the atoms' charges, and gives any maximum of the density on a bond between two like atoms of a non-metal or metalloid to those atoms.", "Electrons between the atoms, as in an electride, count as an atom's unless the density has a maximum there."], "caution": "The crystal's structure or ground state is in some doubt; see the notes after the results.", "structure": {"cell": {"a": 4.184, "b": 6.673, "c": 12.584}, "sites": [["Ti", "4g", 0, 0.2508, 0], ["Ti", "8l", 0, 0.2496, 0.3337], ["Rh", "2b", 0, 0.5, 0.5], ["Rh", "4i", 0, 0, 0.1684], ["Rh", "4j", 0.5, 0, 0.3369], ["Cu", "2c", 0.5, 0.5, 0]], "relaxed_in": "r²SCAN", "starting_structure": "a calculated one from the Alexandria database"}, "values": {"mean_charges_e": {"Ti": 1.4, "Rh": -1.52, "Cu": -0.78}, "charges_of_unlike_sites_e": {"Rh1": -1.6, "Rh2": -1.43, "Rh3": -1.57}, "mean_basin_volumes_Å3": {"Ti": 9.8, "Rh": 20.3, "Cu": 15.2}}, "ground_state": {"method": "r²SCAN", "program": "our DFT code", "energy_above_hull_meV_per_atom": 40, "magnetic_order": "antiferromagnetic", "kind_of_order_is_decided_in_this_method": false}, "notes_on_the_results": {"notes": ["The remaining notes are on the crystal's structure and ground state.", "The magnetic order is undecided, since the lowest states are too close to rank with confidence. Only some starts reach its moments, and DFT often gives such a metal moments that the real one lacks, so this one's may not be real."]}, "run_times": {"this_property": ["Our DFT code, r²SCAN single point with Bader charges (24 atoms, 240 k-points, spin-polarised): 94 s on 16 vCPUs (AMD EPYC)."]}}